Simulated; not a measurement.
{"formula": "NaBC4O8", "space_group": "Cmcm", "property": "surface energy and band edges", "of": {"face": "(1 0 1)", "termination": "2 O, with 2 O at 0.20 Å and 2 C at 0.49 Å beneath it as cut"}, "method": {"name": "r²SCAN on a slab, with HSE06 for the band edges that are marked so", "program": "dft", "known_error": "In our tests on ten faces, ionisation energies were on average 0.4 eV off in HSE06 and 0.8 in r²SCAN, and up to 1.1 and 1.7 too low (MgO), and seven faces' affinities 0.3 and 0.4 eV off on average, and up to 0.9 and 1.2; the surface energy is untested."}, "notes": ["The band edges are the crystal's own, and leave out the face's states in the gap.", "The cut breaks 6.9 Na–O (2.52 to 3.00 Å) bonds per nm², for the two new faces together.", "The slab is bare and stoichiometric. A learned potential (PET-OMat) chose its cut and starting positions, from which r²SCAN relaxed it, with its middle held. A reconstruction may have been missed.", "The remaining notes are on the crystal's structure and ground state.", "The gap in r²SCAN is typically 20 to 30% too narrow, by our tests."], "caution": "Some of these results are doubtful; see the notes after them.", "structure": {"cell": {"a": 8.075, "b": 10.301, "c": 7.795}, "sites": [["Na", "4c", 0, 0.068, 0.25], ["B", "4c", 0, 0.5671, 0.25], ["C", "8f", 0, 0.2247, 0.652], ["C", "8g", 0.0948, 0.3587, 0.25], ["O", "8f", 0, 0.1288, 0.5632], ["O", "8f", 0, 0.3465, 0.5997], ["O", "8g", 0.1458, 0.48, 0.25], ["O", "8g", 0.1793, 0.2621, 0.25]], "relaxed_in": "r²SCAN", "starting_structure": "a measured one from the Crystallography Open Database", "slab": {"atoms": 168, "thickness_A": 16.8, "surface_cell": {"a": 10.3, "b": 11.22, "gamma": 90.0}}}, "values": {"surface_energy_J_per_m2": 0.14, "ionisation_energy_eV": 8.13, "electron_affinity_eV": 4.09, "ionisation_energy_hse06_eV": 9.03, "electron_affinity_hse06_eV": 3.62, "gap_at_face_eV": 3.91, "filled_surface_states_above_valence_top_eV": 0.13, "tensile_surface_stress_averaged_over_directions_N_per_m": 0.3, "outer_atoms_move_out_from_slab_middle_A": {"O": 0.03}}, "ground_state": {"method": "r²SCAN", "program": "dft", "energy_above_hull_meV_per_atom": 82, "magnetic_order": "none"}, "notes_on_the_results": {"notes": ["The face is weakly bound and r²SCAN lacks long-range dispersion forces, so its surface energy may be too low.", "Another cut of this face gives 0.15 J/m²."]}, "run_times": {"this_property": ["The learned potential PET-OMat, first guess at the structure, which DFT may not use (28 atoms): 11 s on 4 vCPUs (AMD EPYC).", "The learned potential PET-OMat, screening and relaxations of candidate slabs, 4 runs: from 1.9 min (at most 128 atoms, 1 face) to 9.8 min (at most 128 atoms, 13 faces) on 16 vCPUs (AMD EPYC), summing to 20 min.", "r²SCAN relaxation in a fixed cell, 8 runs (cell with vacuum): from 25 s (56 atoms, 9 k-points, 5 steps) to 3.5 min (112 atoms, 4 k-points, 14 steps) on 16 vCPUs (Intel Xeon), summing to 11 min.", "r²SCAN single point, 11 runs (cell with vacuum): from 17 s (84 atoms, 6 k-points) to 98 s (168 atoms, 4 k-points) on 16 vCPUs, summing to 8.0 min.", "r²SCAN single point, 4 runs: from 21 s (28 atoms, 36 k-points) to 32 s (28 atoms, 4×4×4 k-mesh) on 4 vCPUs (Intel Xeon), summing to 1.9 min.", "r²SCAN single point with band energies, 4 runs (cell with vacuum): from 54 s (140 atoms, 6 k-points, bands at 14 k-points) to 3.0 min (168 atoms, 4 k-points, bands at 14 k-points) on 16 vCPUs (Intel Xeon), summing to 7.0 min.", "r²SCAN single point with band energies, 2 runs (28 atoms, bands at 1 k-point): 15 s (3×3×3 k-mesh) and 19 s (36 k-points) on 4 vCPUs (Intel Xeon).", "HSE06 single point with band energies (28 atoms, 3×3×3 k-mesh, bands at 6 k-points): 18 s on 16 vCPUs (Intel Xeon).", "HSE06 single point, 4 runs (4 k-points, cell with vacuum): from 24 s (56 atoms) to 5.3 min (112 atoms) on 16 vCPUs (Intel Xeon), summing to 12 min.", "Together these used 16 vCPU-hours.", "These runs were for 4 cuts of its faces together."]}}